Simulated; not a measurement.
{"title": "Co-reactant's ligand exchange, on amorphous SiO₂ with 4.1 OH per nm²: first Si₂Cl₆ binds at O–H and loses Cl as HCl; and in this step H₂O replaces the grafted group's Cl with OH, releasing HCl", "sort": "co-reactant's ligand exchange", "process": "Steps of this sort occur in a co-reactant's half-cycle of atomic layer deposition. These molecules and this surface are one of many combinations that were calculated for comparison, and need not be a working process.", "equation": "O–Si(SiCl₃)Cl₂* + H₂O → O–Si(SiCl₃)Cl(OH)* + HCl", "notation": "A star marks what is bound to the surface. The atoms before a grafted atom count the surface's hydrogens that its ligands have taken, and it may be bonded to more. SiCl₃ is trichlorosilyl.", "surface": "amorphous SiO₂ with 4.1 OH per nm², carrying the product of O–H* + Si₂Cl₆ → O–Si(SiCl₃)Cl₂* + HCl. Its Si atom is bonded to one O of the face's own", "molecules": ["Si₂Cl₆, hexachlorodisilane (HCDS)", "H₂O, water", "HCl, hydrogen chloride"], "series": [{"series": "on several surfaces: first Si₂Cl₆ binds at X–H and loses Cl as HCl; and in this step H₂O replaces the grafted group's Cl with OH, releasing HCl", "what_changes": "the surface", "here": "amorphous SiO₂ with 4.1 OH per nm²"}, {"series": "on amorphous SiO₂ with 4.1 OH per nm²: first a precursor of Si binds at O–H and loses Cl as HCl; and in this step H₂O replaces the grafted group's Cl with OH, releasing HCl", "what_changes": "the rest of the precursor", "here": "Si₂Cl₆"}, {"series": "on amorphous SiO₂ with 4.1 OH per nm²: H₂O replaces one Cl of grafted Si₂Cl₆", "what_changes": "the number of ligands lost to the surface before", "here": 1}], "method": {"slab": "The slab was cut from a glass that the learned potential PET-MAD-S 1.6 quenched from the melt, and that r²SCAN+rVV10 relaxed to zero stress. Its lower part is held, and the cut bonds there are capped with H or OH. That potential chose which silanols to condense, and annealed the top, and r²SCAN+rVV10 then chose among several forms. This is one patch of 1.5 nm² of one glass, whose sites differ from each other and from other patches'. It has strained small rings, and hollows about 5 Å deep. For this record DFT relaxed all but the 34 held atoms of the slab's 107 (Si₃₁H₁₁O₆₀Cl₅), in a periodic cell of 12.05 by 12.04 Å at 91° (1.45 nm²) that is 27.5 Å high.", "dft": "Plane-wave PAW DFT in our DFT code, with a cutoff of 540 eV (around which the plane waves fade out), the Γ point alone, Gaussian smearing of 0.01 eV and a dipole correction. Each gas is one molecule in a box, at the same cutoff. Structures were converged on r²SCAN+rVV10's own forces, to 0.03 eV/Å unless a doubt says otherwise, by our optimiser, in which a learned potential only chooses the next point. Each energy is then a single point with a search for lower electronic states, magnetic ones included. The values in HSE06-D3(BJ), rev-vdW-DF2, RPBE and ωB97M-V are such single points on r²SCAN+rVV10's structures, and not those methods' own minima or saddles. RPBE has no dispersion term, so can put a state that dispersion binds, as it does a large adsorbed molecule, far too high.", "search": "Paths were searched with the potential PET-MAD (PET-MAD-S 1.6, learned from r²SCAN without spin), with D3(BJ) added. From 4 choices of reacting atoms it relaxed 229 poses with the bonds half made, tried to climb from 34 of them to saddles, and drove the bonds from 20 other starts, and found 45 paths, repeats included. The choices were of these sorts: at the grafted Si, with the molecule's hydrogen going straight to the Cl; at the grafted Si, with the molecule's proton passed on by an OH bonded to one Si. A second learned potential made 174 further searches for saddles and relaxed 200 poses of the adsorbed gas. The path that is given began as the second potential's proposal. 10 of the lowest paths were then tried in DFT. The record gives one that runs downhill from the gas if there is one, and otherwise the lowest, preferring those without side reactions. Each saddle has a negative curvature in DFT, and was followed down on both sides. A lower path, or another reaction altogether, may exist. Any barrier between the gas and the path's start wasn't searched for in DFT.", "clusters": "A value “on a cluster” is the slab's in ωB97M-V, plus the named method's less ωB97M-V's on H6Cl2O2Si2, which is cut from each structure around the reacting atoms, with H on its 4 cut bonds. A gas is its own cluster. Those runs are our DFT code's, all-electron and scalar-relativistic, with the functionals in x2c-TZVPPall with added diffuse functions, and with no counterpoise correction. CCSD(T) is on restricted Hartree–Fock orbitals, with a frozen core and frozen natural orbitals, in x2c-TZVPPall, and MP2 adds the step to x2c-QZVPPall with diffuse functions, without extrapolating. Whatever the cluster leaves out, such as most of a molecule's binding by dispersion, stays the hybrid's. As a test of the cut, the change from r²SCAN+rVV10 to ωB97M-V in the barrier differs by 0.04 eV between cluster and slab, or 7% of that value.", "zero_point_terms": "They are harmonic, from the vibrations of 8 atoms at and around the reacting bonds, with all the others held. Each is for r²SCAN+rVV10's own states, and needn't suit a method whose value is between others.", "warnings": "The optimiser's points go through the program's interface for dynamics, which can warn of a trajectory's energy whenever the search jumps to an unrelated structure. A real change of electronic state at a given structure shows against its single point, and is then listed as a doubt."}, "known_errors": ["This sort of step missed our check against measurements. Against 4 measured apparent activation energies, of silanes with silica's OH and of water with Al–CH₃, with zero-point terms added, r²SCAN+rVV10 was off by 0.27 eV on average (31% of their mean size), and too low in 2. On the same structures the error was 0.26 eV (30%) in HSE06-D3(BJ), 0.28 eV (33%) in rev-vdW-DF2, 0.48 eV (56%) in RPBE. Of 5 differences over 0.3 eV between those cases, r²SCAN+rVV10 had the right sign in 3, and was off by 0.45 eV (55%) on average. One reference was measured in supercritical CO₂, and one is our slope through two measured rates. No barrier of a metal precursor, or on a nitride, was checked. As a rough test of energies, one molecule's ligand exchanges in r²SCAN+rVV10 released this share of a whole cycle's measured heat, which includes the film's condensation: 72% for Al₂O₃.", "In 97 random steps of this kind, searched with one potential, a second search with twice the tries found a path more than 0.1 eV lower, or one with no barrier, in 16, where barriers averaged 0.9 eV. Three slower ones hadn't ended, and neither search can find a mechanism that wasn't among its routes.", "On our structures, mostly of non-metals, VASP's single points repeated 133 of r²SCAN+rVV10's barriers to 0.008 eV on average (1% of their mean size), and 159 reaction energies to 0.012 eV (1%). A finer k-mesh moved such values by under 0.01 eV on average (under 1%), and by 0.17 eV at most.", "Energies are electronic ones, extrapolated to no smearing, with no zero-point, thermal or entropy terms and no spin–orbit coupling. They hold for this slab and coverage, and the slab's size wasn't varied for this case."], "doubts": ["Some of these results are doubtful; see the notes after them."], "reacting_bonds": {"site_and_mechanism": "at the grafted Si, with the molecule's hydrogen going straight to the Cl", "bonds_to_form": ["H109–Cl107", "Si101–O108"], "bonds_to_break": ["O108–H109", "Si101–Cl107"]}, "outcome": "One saddle was found on the path.", "values": [{"quantity": "barrier", "definition": "The energy of the saddle less that of the adsorbed complex. The path itself starts 0.54 eV above the latter, and no barrier between those two was calculated.", "eV": {"r²SCAN+rVV10": 0.56, "CCSD(T) on a cluster": 0.76, "HSE06-D3(BJ)": 0.62, "rev-vdW-DF2": 0.58, "RPBE": 0.67, "ωB97M-V": 0.65}, "agreement": "The slab's 4 methods with dispersion span 0.09 eV, or 16% of r²SCAN+rVV10's value.", "zero_point_term_to_add_eV": {"r²SCAN+rVV10": -0.03}}, {"quantity": "saddle's energy from the gas", "definition": "The energy of the saddle less that of the reactants apart. It's negative where the saddle lies below the gas's level.", "eV": {"r²SCAN+rVV10": 0.01, "CCSD(T) on a cluster": 0.27, "HSE06-D3(BJ)": 0.14, "rev-vdW-DF2": 0.08, "RPBE": 0.47, "ωB97M-V": 0.17}, "agreement": "The slab's 4 methods with dispersion agree on the sign, and span 0.16 eV.", "zero_point_term_to_add_eV": {"r²SCAN+rVV10": 0.07}}, {"quantity": "reverse barrier", "definition": "The energy of the saddle less that of the path's end.", "eV": {"r²SCAN+rVV10": 0.57, "CCSD(T) on a cluster": 0.76, "HSE06-D3(BJ)": 0.61, "rev-vdW-DF2": 0.57, "RPBE": 0.71, "ωB97M-V": 0.63}, "agreement": "The slab's 4 methods with dispersion span 0.06 eV, or 11% of r²SCAN+rVV10's value.", "zero_point_term_to_add_eV": {"r²SCAN+rVV10": 0.05}}, {"quantity": "adsorption energy", "definition": "The energy of the adsorbed complex less that of the reactants apart. It's negative where the gas binds, before it reacts. Only places near the reacting sites were searched.", "eV": {"r²SCAN+rVV10": -0.54, "CCSD(T) on a cluster": -0.49, "HSE06-D3(BJ)": -0.48, "rev-vdW-DF2": -0.5, "RPBE": -0.19, "ωB97M-V": -0.49}, "agreement": "The slab's 4 methods with dispersion agree on the sign, and span 0.06 eV, or 11% of r²SCAN+rVV10's value. RPBE, without dispersion, has the same sign as r²SCAN+rVV10.", "zero_point_term_to_add_eV": {"r²SCAN+rVV10": 0.1}}, {"quantity": "reaction energy", "definition": "The energy of the products apart less that of the reactants apart. It's negative where the step releases energy. The surface after was relaxed from this path's end, and may not be in its lowest form.", "eV": {"r²SCAN+rVV10": -0.28, "CCSD(T) on a cluster": -0.28, "HSE06-D3(BJ)": -0.18, "rev-vdW-DF2": -0.24, "RPBE": -0.16, "ωB97M-V": -0.25}, "agreement": "The slab's 4 methods with dispersion agree on the sign, and span 0.10 eV, or 36% of r²SCAN+rVV10's value. RPBE, without dispersion, has the same sign as r²SCAN+rVV10.", "zero_point_term_to_add_eV": {"r²SCAN+rVV10": -0.04}}, {"quantity": "reaction energy before anything leaves", "definition": "The energy of the path's end less that of the reactants apart.", "eV": {"r²SCAN+rVV10": -0.55, "CCSD(T) on a cluster": -0.48, "HSE06-D3(BJ)": -0.47, "rev-vdW-DF2": -0.5, "RPBE": -0.24, "ωB97M-V": -0.46}, "agreement": "The slab's 4 methods with dispersion agree on the sign, and span 0.09 eV, or 16% of r²SCAN+rVV10's value. RPBE, without dispersion, has the same sign as r²SCAN+rVV10.", "zero_point_term_to_add_eV": {"r²SCAN+rVV10": 0.02}}, {"quantity": "desorption energy of what leaves", "definition": "The energy of the products apart less that of the path's end. It includes the surface's relaxation afterwards, and no barrier to it was searched for.", "eV": {"r²SCAN+rVV10": 0.28, "CCSD(T) on a cluster": 0.2, "HSE06-D3(BJ)": 0.29, "rev-vdW-DF2": 0.26, "RPBE": 0.08, "ωB97M-V": 0.21}, "agreement": "The slab's 4 methods with dispersion agree on the sign, and span 0.08 eV, or 29% of r²SCAN+rVV10's value. RPBE, without dispersion, has the same sign as r²SCAN+rVV10.", "zero_point_term_to_add_eV": {"r²SCAN+rVV10": -0.06}}], "rate_constants": {"about": "log₁₀ of rates in s⁻¹ over one saddle at one site, by harmonic transition-state theory. Each takes its method's energies, and r²SCAN+rVV10's quantum vibrations of the atoms that the zero-point terms cover, with those under 50 cm⁻¹ raised to that. The spread is that of the methods with dispersion. It isn't the whole error, since tunnelling, other paths, anharmonic motion and the other atoms' entropy are left out. None is given where a barrier is too low for the theory, or from a molecule that the method binds by under 3kT. They haven't been checked against measurements, and aren't rates of growth or etching.", "tables": [{"of": "From the gas over the saddle. It's for a free site and an ideal gas at 1 Torr, and holds while adsorbed molecules mostly desorb again. None is given where they would mostly fill the site.", "rates": [{"celsius": 100, "log10_per_second": {"r²SCAN+rVV10": 0.5, "CCSD(T) on a cluster": -3.0, "HSE06-D3(BJ)": -1.2, "rev-vdW-DF2": -0.3, "RPBE": -5.7, "ωB97M-V": -1.6}, "spread_in_decades": 3.5}, {"celsius": 200, "log10_per_second": {"r²SCAN+rVV10": 0.6, "CCSD(T) on a cluster": -2.2, "HSE06-D3(BJ)": -0.8, "rev-vdW-DF2": -0.1, "RPBE": -4.3, "ωB97M-V": -1.1}, "spread_in_decades": 2.8}, {"celsius": 300, "log10_per_second": {"r²SCAN+rVV10": 0.6, "CCSD(T) on a cluster": -1.7, "HSE06-D3(BJ)": -0.5, "rev-vdW-DF2": 0.1, "RPBE": -3.4, "ωB97M-V": -0.7}, "spread_in_decades": 2.3}, {"celsius": 400, "log10_per_second": {"r²SCAN+rVV10": 0.7, "CCSD(T) on a cluster": -1.3, "HSE06-D3(BJ)": -0.3, "rev-vdW-DF2": 0.2, "RPBE": -2.8, "ωB97M-V": -0.5}, "spread_in_decades": 2.0}]}, {"of": "From the adsorbed complex over the saddle. The molecule can desorb instead, so this doesn't rank gases by how readily they react.", "rates": [{"celsius": 100, "log10_per_second": {"r²SCAN+rVV10": 4.5, "CCSD(T) on a cluster": 1.8, "HSE06-D3(BJ)": 3.7, "rev-vdW-DF2": 4.3, "RPBE": 3.1, "ωB97M-V": 3.3}, "spread_in_decades": 2.7}, {"celsius": 200, "log10_per_second": {"r²SCAN+rVV10": 5.9, "CCSD(T) on a cluster": 3.7, "HSE06-D3(BJ)": 5.2, "rev-vdW-DF2": 5.7, "RPBE": null, "ωB97M-V": 4.9}, "spread_in_decades": 2.2}, {"celsius": 300, "log10_per_second": {"r²SCAN+rVV10": 6.8, "CCSD(T) on a cluster": 5.0, "HSE06-D3(BJ)": 6.3, "rev-vdW-DF2": 6.6, "RPBE": null, "ωB97M-V": 6.0}, "spread_in_decades": 1.8}, {"celsius": 400, "log10_per_second": {"r²SCAN+rVV10": 7.4, "CCSD(T) on a cluster": 5.9, "HSE06-D3(BJ)": 7.0, "rev-vdW-DF2": 7.3, "RPBE": null, "ωB97M-V": 6.7}, "spread_in_decades": 1.5}]}, {"of": "Backwards from the path's end over the saddle. The molecule can desorb instead, so this doesn't rank gases by how readily they react.", "rates": [{"celsius": 100, "log10_per_second": {"r²SCAN+rVV10": 3.3, "CCSD(T) on a cluster": 0.7, "HSE06-D3(BJ)": 2.7, "rev-vdW-DF2": 3.2, "RPBE": null, "ωB97M-V": 2.5}, "spread_in_decades": 2.6}, {"celsius": 200, "log10_per_second": {"r²SCAN+rVV10": 5.0, "CCSD(T) on a cluster": 3.0, "HSE06-D3(BJ)": 4.5, "rev-vdW-DF2": 4.9, "RPBE": null, "ωB97M-V": 4.4}, "spread_in_decades": 2.0}, {"celsius": 300, "log10_per_second": {"r²SCAN+rVV10": 6.1, "CCSD(T) on a cluster": null, "HSE06-D3(BJ)": 5.7, "rev-vdW-DF2": 6.0, "RPBE": null, "ωB97M-V": 5.6}}, {"celsius": 400, "log10_per_second": {"r²SCAN+rVV10": 6.9, "CCSD(T) on a cluster": null, "HSE06-D3(BJ)": 6.5, "rev-vdW-DF2": 6.8, "RPBE": null, "ωB97M-V": null}}]}]}, "notes": ["A separate search over sites and conformers found no product of this equation alone that lies more than 0.05 eV below this path's."], "states": {"about": "All of these are r²SCAN+rVV10's, unless a key names another method. An atom's number is its place in the cell, and a bonded neighbour is any atom within about 1.3 times the sum of the covalent radii, which at a saddle can be a mere contact. Energies count from the surface before the step, with any arriving gas far away. An imaginary wavenumber is from DFT's curvature along a direction that the optimiser's model gave, so its size is a lower limit. Stiff vibrations are the harmonic ones above 1300 cm⁻¹, of the atoms around the reacting bonds alone. Bader's charges are left out where their basins were doubtful, and on a slab with covalent bonds between like atoms, where their signs can mislead. Löwdin's are on another scale, and are too positive by the electrons that their orbitals miss, as their mean shows. A slab's gap and edges are those of the whole thin slab at its k-points, surface states and underside included, so they aren't the material's own. Where a molecule has no bound empty level, its LUMO is a state of its box. The dipole is the whole cell's, and is positive where its positive end is on top.", "in_order": [{"state": "the surface before the step", "is": "a minimum", "lengths_Å": {"Si101–Cl107": 2.04}, "bonded_neighbours_Å": {"Si101": "O92 1.61, Cl106 2.03, Cl107 2.04, Si103 2.33", "Cl107": "Si101 2.04"}, "loewdin_charges_e": {"Si101": 1.11, "Cl107": -0.21, "mean of all atoms": 0.07}, "gap_eV": {"r²SCAN+rVV10": 5.92, "HSE06-D3(BJ)": 6.7}, "band_edges_from_the_vacuum_eV": {"r²SCAN+rVV10": {"highest_filled": -8.02, "lowest_empty": -2.1}, "HSE06-D3(BJ)": {"highest_filled": -8.56, "lowest_empty": -1.87}}, "dipole_e_Å": -0.61}, {"state": "the arriving gas", "is": "a molecule of H₂O", "lengths_Å": {"O108–H109": 0.96}, "stiff_vibrations_per_cm": [1642, 3811, 3913], "bonded_neighbours_Å": {"O108": "H109 0.96, H110 0.96", "H109": "O108 0.96"}, "bader_charges_e": {"O108": -1.13, "H109": 0.57}, "loewdin_charges_e": {"O108": -0.73, "H109": 0.43, "mean of all atoms": 0.04}, "homo_lumo_gap_eV": {"r²SCAN+rVV10": 7.22, "HSE06-D3(BJ)": 7.97}}, {"state": "the adsorbed complex", "is": "a minimum off the path, the lowest that was found with the gas whole, which may lie at another site", "energy_eV": -0.54, "lengths_Å": {"O108–H109": 0.97, "O108–H100": 1.65, "H109–O92": 2.09}, "stiff_vibrations_per_cm": [1638, 3716, 3814], "bonded_neighbours_Å": {"O92": "Si71 1.63, Si101 1.63", "H100": "O99 0.99", "O108": "H110 0.96, H109 0.97", "H109": "O108 0.97"}, "bader_charges_e": {"O92": -1.68, "H100": 0.67, "O108": -1.19, "H109": 0.61, "sum over the atoms from the gas": 0.02}, "loewdin_charges_e": {"O92": -0.82, "H100": 0.41, "O108": -0.67, "H109": 0.41, "mean of all atoms": 0.07}, "gap_eV": {"r²SCAN+rVV10": 5.66, "HSE06-D3(BJ)": 6.43}, "dipole_e_Å": -0.81}, {"state": "the path's start", "is": "a minimum", "energy_eV": 0.0, "lengths_Å": {"H109–Cl107": 2.19, "Si101–O108": 1.79, "O108–H109": 0.98, "Si101–Cl107": 2.36}}, {"state": "the saddle", "is": "a saddle", "energy_eV": 0.01, "lengths_Å": {"H109–Cl107": 2.01, "Si101–O108": 1.76, "O108–H109": 1.0, "Si101–Cl107": 2.6}, "angles_deg": {"O108–H109–Cl107": 127, "Si101–Cl107–H109": 55, "H109–O108–Si101": 103, "Cl107–Si101–O108": 75}, "imaginary_wavenumber_per_cm": 73, "stiff_vibrations_per_cm": [1589, 2209, 3119], "bonded_neighbours_Å": {"Si101": "O92 1.62, O108 1.76, Cl106 2.12, Cl107 2.60, Si103 2.34", "Cl107": "Si101 2.60", "O108": "H109 1.00, H110 1.05, Si101 1.76", "H109": "O108 1.00"}, "loewdin_charges_e": {"Si101": 1.19, "Cl107": -0.48, "O108": -0.6, "H109": 0.41, "mean of all atoms": 0.07}, "gap_eV": {"r²SCAN+rVV10": 5.41, "HSE06-D3(BJ)": 6.16}, "dipole_e_Å": -0.78}, {"state": "the path's end", "is": "a minimum", "energy_eV": -0.55, "lengths_Å": {"H109–Cl107": 1.32, "Si101–O108": 1.63, "O108–H109": 1.73, "Si101–Cl107": 4.09}, "stiff_vibrations_per_cm": [2458, 3358], "bonded_neighbours_Å": {"Si101": "O92 1.62, O108 1.63, Cl106 2.04, Si103 2.33", "Cl107": "H109 1.32", "O108": "H110 0.99, Si101 1.63", "H109": "Cl107 1.32"}, "loewdin_charges_e": {"Si101": 1.28, "Cl107": -0.21, "O108": -0.74, "H109": 0.26, "mean of all atoms": 0.07}, "gap_eV": {"r²SCAN+rVV10": 5.78, "HSE06-D3(BJ)": 6.56}, "dipole_e_Å": -0.77}, {"state": "the surface after the step", "is": "a minimum", "lengths_Å": {"Si101–O108": 1.61}, "stiff_vibrations_per_cm": [3468], "bonded_neighbours_Å": {"Si101": "O108 1.61, O92 1.63, Cl106 2.04, Si103 2.33", "O108": "H110 0.98, Si101 1.61"}, "loewdin_charges_e": {"Si101": 1.3, "O108": -0.76, "mean of all atoms": 0.07}, "gap_eV": {"r²SCAN+rVV10": 5.83, "HSE06-D3(BJ)": 6.61}, "band_edges_from_the_vacuum_eV": {"r²SCAN+rVV10": {"highest_filled": -8.02, "lowest_empty": -2.19}, "HSE06-D3(BJ)": {"highest_filled": -8.58, "lowest_empty": -1.97}}, "dipole_e_Å": -0.73}, {"state": "the leaving gas", "is": "a molecule of HCl", "lengths_Å": {"H109–Cl107": 1.28}, "stiff_vibrations_per_cm": [2970], "bonded_neighbours_Å": {"Cl107": "H109 1.28", "H109": "Cl107 1.28"}, "bader_charges_e": {"Cl107": -0.29, "H109": 0.29}, "loewdin_charges_e": {"Cl107": -0.19, "H109": 0.28, "mean of all atoms": 0.05}, "homo_lumo_gap_eV": {"r²SCAN+rVV10": 7.77, "HSE06-D3(BJ)": 8.29}}]}, "structures": {"about": "Positions in Å of the reacting groups and the atoms that hold them, with the vacuum along +z. The slab is periodic in its plane, so two bonded atoms may be printed a cell apart. The minima and saddles are r²SCAN+rVV10's.", "the path's start": "O92 11.10 0.86 15.79; Si101 10.77 1.05 17.37; Si103 12.24 -0.01 18.86; Cl106 9.13 -0.38 17.55; Cl107 12.21 2.91 17.54; O108 9.56 2.33 17.67; H109 10.04 3.18 17.74; H110 8.69 2.42 17.08", "the saddle": "O92 11.11 0.81 15.80; Si101 10.72 0.93 17.36; Si103 12.31 0.17 18.90; Cl106 9.19 -0.53 17.56; Cl107 12.19 3.07 17.48; O108 9.60 2.25 17.67; H109 10.20 3.04 17.70; H110 8.75 2.40 17.07", "the path's end": "O92 11.18 0.75 15.77; Si101 11.18 1.35 17.27; Si103 13.39 1.99 17.65; Cl106 10.70 -0.15 18.57; Cl107 10.98 5.10 18.88; O108 10.12 2.58 17.42; H109 10.50 3.99 18.36; H110 9.19 2.51 17.09"}, "notes_on_the_results": {"doubts": ["The path's start lies 0.54 eV above the adsorbed complex. No path up to it was converged, so a higher saddle may lie there. Or a much easier way may start from that complex."]}, "run_times": ["search for the lowest product with the learned potential PET-MAD and D3(BJ), 2 runs (109 to 110 atoms): 373 to 693 s each on 16 vCPUs (AMD EPYC, Intel Xeon).", "first guesses at the step's saddles with the learned potential PET-MAD and D3(BJ), 2 runs (109 to 110 atoms): 368 to 626 s each on 16 vCPUs (AMD EPYC, Intel Xeon).", "relaxations with a learned potential, and not DFT, 3 runs (107 to 110 atoms): 39 to 55 s each on one shared H100.", "checks of the proposed structures with the learned potential PET-MAD and D3(BJ), 3 runs (109 to 110 atoms): 28 to 1,864 s each on 8 vCPUs (AMD EPYC, Intel Xeon).", "r²SCAN+rVV10 relaxation in our DFT code, with the learned potential PET-MAD choosing the steps, 16 runs (101 to 110 atoms): 30 to 93 s each on 16 vCPUs (AMD EPYC).", "r²SCAN+rVV10 single point in our DFT code, with a search for lower electronic states, 19 runs (101 to 110 atoms): 39 to 83 s each on 16 vCPUs (AMD EPYC, Intel Xeon).", "r²SCAN+rVV10 relaxation of a molecule in our DFT code, with the learned potential PET-MAD choosing the steps, 3 runs (2 to 8 atoms): 12 to 18 s each on 8 vCPUs (AMD EPYC).", "r²SCAN+rVV10 single point of a molecule in our DFT code, with a search for lower electronic states, 3 runs (2 to 8 atoms): 15 to 25 s each on 8 vCPUs (AMD EPYC).", "search for the step's paths with the learned potential PET-MAD and D3(BJ) (110 atoms): 6,617 s on 16 vCPUs (AMD EPYC).", "searches for saddles and their ends with a learned potential, and not DFT, 3 runs (110 atoms): 43 to 325 s each on one shared H100.", "turning groups about their bonds, with no energies: 3 s on 4 vCPUs (Intel Xeon).", "r²SCAN+rVV10 search for saddles and their ends in our DFT code, with the learned potential PET-MAD choosing the steps, 2 runs (110 atoms): 1,049 to 1,344 s each on 16 vCPUs (AMD EPYC).", "rev-vdW-DF2 single point of a molecule in our DFT code, with a search for lower electronic states, 2 runs (2 to 3 atoms): 11 to 16 s each on 8 vCPUs (AMD EPYC).", "RPBE single point of a molecule in our DFT code, with a search for lower electronic states, 2 runs (2 to 3 atoms): 6 to 11 s each on 8 vCPUs (AMD EPYC).", "HSE06-D3(BJ) single point of a molecule in our DFT code, with a search for lower electronic states, 2 runs (2 to 3 atoms): 12 to 17 s each on 8 vCPUs (AMD EPYC).", "ωB97M-V single point of a molecule in our DFT code, with a search for lower electronic states, 2 runs (2 to 3 atoms): 34 to 46 s each on 8 vCPUs (AMD EPYC).", "rev-vdW-DF2 single point in our DFT code, with a search for lower electronic states (107 atoms): 41 s on 16 vCPUs (AMD EPYC).", "RPBE single point in our DFT code, with a search for lower electronic states (107 atoms): 27 s on 16 vCPUs (AMD EPYC).", "HSE06-D3(BJ) single point in our DFT code, with a search for lower electronic states (107 atoms): 16 s on one H200.", "ωB97M-V single point in our DFT code, with a search for lower electronic states (107 atoms): 32 s on one H200.", "rev-vdW-DF2 single points on 4 structures in our DFT code, with a search for lower electronic states (110 atoms): 184 s on 16 vCPUs (AMD EPYC).", "RPBE single points on 4 structures in our DFT code, with a search for lower electronic states (110 atoms): 117 s on 16 vCPUs (AMD EPYC).", "HSE06-D3(BJ) single points on 4 structures in our DFT code, with a search for lower electronic states (110 atoms): 45 s on one H200.", "ωB97M-V single points on 4 structures in our DFT code, with a search for lower electronic states (110 atoms): 89 s on one H200.", "r²SCAN+rVV10 force constants by finite differences in our DFT code, 5 runs (107 to 110 atoms): 324 to 447 s each on 16 vCPUs (AMD EPYC).", "r²SCAN+rVV10 force constants by finite differences in our DFT code, 2 runs (2 to 3 atoms): 31 to 35 s each on 8 vCPUs (AMD EPYC).", "single points of a molecule or a capped cluster in HSE06-D3(BJ), ωB97M-V, r²SCAN+rVV10, in a triple-zeta basis, in our DFT code, 7 runs (2 to 12 atoms): 4 to 12 s each on 8 vCPUs (AMD EPYC).", "CCSD(T) of a molecule or a capped cluster in a triple-zeta basis, with MP2 in a quadruple-zeta one, in our DFT code, 4 runs (2 to 10 atoms): 4 to 50 s each on 8 vCPUs (AMD EPYC).", "CCSD(T) of a molecule or a capped cluster in a triple-zeta basis, with MP2 in a quadruple-zeta one, in our DFT code, 3 runs (12 atoms): 29 to 33 s each on 16 vCPUs (AMD EPYC)."]}